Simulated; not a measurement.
{"formula": "Sc4Co2Rh", "space_group": "R-3m", "property": "altermagnetism and spin splitting", "method": {"name": "r²SCAN", "program": "dft", "known_error": "Its classing of a given order agreed with a second analysis for all 137 antiferromagnets in our tests, so it is as sure as the calculated order and structure."}, "notes": ["The remaining notes are on the crystal's structure and ground state.", "r²SCAN puts the magnetic metals Cr, Fe and Co too low in energy beside many of their compounds, so one that has been made can seem unstable, most of all where that element is among its competing phases."], "caution": "The crystal's structure or ground state is in some doubt; see the notes after the results.", "structure": {"cell": {"a": 4.44, "c": 21.595}, "sites": [["Sc", "6c", 0, 0, 0.1274], ["Sc", "6c", 0, 0, 0.3789], ["Co", "6c", 0, 0, 0.2531], ["Rh", "3a", 0, 0, 0]], "relaxed_in": "r²SCAN", "starting_structure": "a calculated one from the Alexandria database"}, "values": {"is_altermagnet": false, "largest_spin_moment_within_a_sphere_μB": 0.91}, "ground_state": {"method": "r²SCAN", "program": "dft", "energy_above_hull_meV_per_atom": 110, "magnetic_order": "antiferromagnetic"}, "notes_on_the_results": {"notes": ["In the calculated order, spins are opposed in 2/3 of the Co–Co pairs at 4.31 Å and in 2/3 at 4.44 Å. The real crystal's pattern can be another.", "It isn't an altermagnet, since a translation takes one spin's atoms to the other's, which makes the two spins' bands the same at every k-point. None of the orders that were searched is one.", "The remaining notes are on the crystal's structure and ground state.", "Only some starts reach its moments, and DFT often gives such a metal moments that the real one lacks, so this one's may not be real.", "In its magnetic order, a distortion strains the crystal by up to 0.5%, which is averaged out in the structure that is given."]}}